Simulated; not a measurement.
{"formula": "Ca2SiS4", "space_group": "Fddd", "property": "orbital make-up of the electronic states", "method": {"name": "r²SCAN, with Löwdin's projections of the states", "program": "our DFT code", "known_error": "In our tests on 61 crystals, our DFT code and VASP agreed within 0.05 eV on a centre and 1 point on a share nine times in ten, but another choice of orbitals often changes a share by 10 to 60% of itself, and typically moves a centre by 0.1 eV, or by 0.3 for an early metal's d and 0.7 for a metal's p."}, "notes": ["Our DFT code projects the states on free atoms' orbitals, made orthogonal by Löwdin's method, and our own script averages over energy, so counts and shares are approximate.", "A shell's centre is the mean energy of the middle 80% of its filled states, over all its element's atoms, and its marks are the means around their 10% and 90% points. Its count includes its share of the bonds, so a formally empty shell has one too.", "Energies are from the valence-band top, and states are counted down to −17 eV. A shell may have gaps between its marks, so its centre is a mean and needn't be a level. Weight in a distant band can pull a mark far out, and the centre too.", "The shares of the highest filled and the lowest empty state are means over any states that are degenerate with them. Those within 0.3 eV can differ, since a flatter band nearby can outweigh that state.", "The rest of the states lies in shells that aren't named, such as most elements' outer s, or in no orbital, as between the atoms. Most metals' empty p shells aren't projected on, so their neighbours' counts and shares take in part of that weight.", "The empty d shell of Ca is projected on for the shares, and not for the counts.", "The d shell of Ca is wide enough to take in part of the neighbours' states, so its weight in the filled states can be too high.", "The remaining notes are on the crystal's structure and ground state.", "The gap in r²SCAN is typically 20 to 30% too narrow, by our tests."], "caution": "The crystal's structure or ground state is in some doubt; see the notes after the results.", "structure": {"origin_choice": 2, "cell": {"a": 7.457, "b": 12.039, "c": 15.099}, "sites": [["Ca", "16f", 0.125, 0.4269, 0.125], ["Si", "8a", 0.125, 0.125, 0.125], ["S", "32h", 0.0384, 0.2646, 0.4497]], "relaxed_in": "r²SCAN", "starting_structure": "a calculated one from the Alexandria database"}, "values": {"filled_shells": {"Si 3p": {"electrons_per_atom": 2.2, "centre_eV": null, "lower_mark_eV": null, "upper_mark_eV": -3.1}, "S 3p": {"electrons_per_atom": 5.0, "centre_eV": -1.94, "lower_mark_eV": -4.4, "upper_mark_eV": -0.6}}, "shares_within_0.3_eV_of_the_valence_band_top_percent": {"S 3p": 92, "Ca 3d": 6, "the rest": 2}, "shares_within_0.3_eV_of_the_conduction_band_bottom_percent": {"Ca 3d": 54, "S 3p": 12, "Si 3p": 1, "the rest": 32}, "shares_of_the_highest_filled_state_percent": {"S 3p": 96, "Ca 3d": 3, "the rest": 1}, "shares_of_the_lowest_empty_state_percent": {"Ca 3d": 57, "S 3p": 11, "the rest": 32}}, "ground_state": {"method": "r²SCAN", "program": "our DFT code", "energy_above_hull_meV_per_atom": 54, "magnetic_order": "none"}, "notes_on_the_results": {"notes": ["Part of Si 3p lies far down, among the s bands, which pull its lower mark down to −12.1 eV, and can pull its centre too, which comes out at −6.61 eV, so neither is given as a value.", "The remaining notes are on the crystal's structure and ground state.", "The crystal lies 54 meV per atom above another structure of this formula, one from the Materials Project in space group Pnma."]}, "run_times": {"this_property": ["Our DFT code, r²SCAN single point with density of states, 2 runs (14 atoms, 5×5×5 k-mesh, 10×10×10 k-mesh for the density of states): 19 to 22 s each on 16 vCPUs (AMD EPYC).", "Of these, the runs added for the analysis of the shells (methods run: r²SCAN) used 5.1 vCPU-minutes.", "Of these, the runs added for the analysis of the band edges (methods run: r²SCAN) used 5.9 vCPU-minutes.", "A calculation may also rest on runs that weren't added for it."]}}